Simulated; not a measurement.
{"material": "amorphous Si₇₁Ba₂₉ oxide", "nominal_atomic_percent": {"Ba": 10.7, "O": 63.1, "Si": 26.2}, "how_its_cells_were_made": "The learned potential PET-MAD-S 1.6 cooled 6 melts of about 99 atoms (starting temperature 3900 to 4400 K) at 86 to 97 K/ps, with its pressure corrected to DFT's, to 45% of their starting temperature, and then to 300 K in a few ps. VASP, in r²SCAN+rVV10 without spin, then relaxed each glass's atoms and volume at 0 K. Springs kept the hot anions from pairing. So fast a quench leaves more disorder than a real glass has, and the composition may really crystallise or unmix.", "cell": "Number 4 of 6. One cell's values scatter about the glass's.", "atoms_in_the_cell": {"Ba": 11, "O": 63, "Si": 26}, "structure": {"method": "A learned potential's quench, last relaxed in r²SCAN+rVV10 by our DFT code.", "cubic_cell_side_angstrom": 11.536, "positions_angstrom": {"Ba": [[7.98, 7.22, 10.26], [1.33, 10.46, 10.52], [4.56, 8.2, 7.33], [4.17, 7.75, 0.57], [7.47, 3.49, 11.48], [8.27, 10.23, 5.02], [0.21, 2.14, 6.64], [3.38, 3.64, 1.18], [0.72, 6.66, 1.12], [0.91, 10.15, 6.78], [8.17, 3.37, 3.99]], "O": [[1.72, 9.27, 4.12], [4.26, 5.06, 4.67], [8.65, 2.92, 7.4], [8.13, 6.01, 2.59], [8.15, 7.68, 5.41], [8.83, 2.21, 1.69], [2.08, 7.95, 6.4], [2.33, 0.96, 6.75], [5.16, 1.85, 11.02], [6.41, 6.12, 0.54], [9.33, 7.49, 7.94], [9.91, 9.78, 6.8], [0.04, 2.24, 3.63], [2.87, 5.56, 11.15], [4.92, 0.71, 1.73], [2.96, 5.82, 8.52], [3.92, 1.09, 8.92], [11.18, 9.17, 9.08], [8.33, 4.81, 9.32], [11.18, 0.14, 5.05], [11.08, 3.23, 10.41], [8.04, 0.41, 7.7], [4.27, 3.64, 9.23], [8.66, 5.35, 6.65], [10.38, 7.11, 3.19], [1.41, 11.53, 2.95], [10.48, 0.86, 0.03], [4.77, 11.48, 4.3], [3.33, 3.86, 6.77], [4.52, 10.66, 11.19], [2.25, 7.9, 10.2], [6.9, 1.42, 4.88], [10.7, 4.37, 8.09], [3.65, 10.05, 2.46], [1.47, 9.22, 1.42], [8.9, 1.85, 9.78], [2.0, 3.63, 4.52], [2.72, 1.03, 0.21], [6.45, 11.01, 9.52], [8.55, 9.67, 9.08], [5.69, 6.68, 3.07], [5.01, 0.8, 6.7], [9.67, 7.03, 0.67], [6.77, 9.39, 0.18], [5.44, 8.51, 9.8], [8.38, 8.72, 2.25], [11.36, 0.96, 9.01], [10.35, 0.16, 2.57], [11.09, 4.69, 4.21], [6.33, 10.21, 2.63], [1.03, 4.17, 2.03], [1.58, 3.6, 8.71], [8.35, 11.19, 1.13], [1.2, 6.71, 4.16], [6.5, 2.32, 8.86], [6.32, 4.15, 2.3], [3.71, 7.6, 4.41], [0.62, 5.72, 9.89], [3.41, 10.35, 7.81], [4.42, 2.5, 4.75], [3.3, 6.0, 2.32], [10.65, 6.78, 5.82], [6.69, 9.74, 7.1]], "Si": [[6.58, 5.72, 2.09], [5.36, 1.21, 5.17], [4.97, 2.17, 9.41], [4.91, 11.02, 2.79], [4.2, 6.28, 3.59], [2.16, 7.86, 4.84], [3.62, 0.36, 7.46], [2.0, 10.02, 2.69], [9.04, 4.45, 7.95], [0.2, 4.26, 9.34], [7.4, 10.53, 8.26], [4.23, 0.65, 0.23], [2.2, 6.34, 9.92], [7.5, 9.89, 1.54], [11.17, 6.33, 4.39], [7.99, 1.83, 8.41], [9.11, 6.94, 6.4], [10.52, 1.67, 10.15], [3.06, 4.22, 8.31], [9.12, 7.23, 2.14], [5.78, 9.9, 10.47], [3.49, 3.73, 5.17], [0.02, 0.58, 3.58], [9.86, 9.07, 8.23], [9.5, 0.8, 1.36], [0.71, 3.71, 3.49]]}}, "density": {"method": "The volume that VASP's r²SCAN+rVV10 gave after the learned potential's quench.", "known_error": "It was 4% from the measured density (root mean square) in 45 oxide glasses and dense films.", "g_per_cm3": 3.51}, "thermal_conductivity": {"method": "Calculated by the harmonic theory of Allen and Feldman, in r²SCAN+rVV10 without spin, by our plane-wave PAW DFT code. That relaxed the cell's atoms again at its volume, to 0.003 eV/Å, and found its force constants by perturbation theory, at 500 eV and Γ. They were interpolated to 4×4×4 wavevectors, with the long-ranged forces of the Born charges. A mode's diffusivity sums its couplings to the others by the heat flux, and we gave that sum's delta function a Gaussian's standard deviation of 1.3 meV, which is four spacings of the lower half of the modes. The modes have Bose–Einstein statistics, and the structure is frozen at every temperature. Anharmonicity, the long free paths of sound waves, any electrons' heat and a film's interfaces are left out.", "known_error": "It usually reads low, and it failed its check on films. For about 55 bulk oxide glasses at room temperature, it gave a median 0.8 of the measured value, and 0.65 to 1.1 for eight in ten. About a quarter of those were measured as diffusivities, which we multiplied by our own heat capacities. For 19 oxide and nitride films the median was 0.8 too, but that range was 0.5 to 1.6, and it predicted the changes between one laboratory's films no better than assuming none. In–Zn and In–Ga–Zn oxides read 0.45 to 0.75, and no oxide of Hf or Zr could be checked. Other temperatures are nearly unchecked, and the cold values can be much lower still, as Si₃N₄'s was at 100 K.", "at_300_k_w_per_m_k": 0.61, "along_x_y_and_z_at_300_k_w_per_m_k": [0.617, 0.657, 0.554], "by_temperature_w_per_m_k": {"100 K": 0.323, "150 K": 0.432, "200 K": 0.509, "250 K": 0.566, "300 K": 0.61, "400 K": 0.671, "500 K": 0.71, "600 K": 0.736}}, "dielectric_response": {"method": "Perturbation theory in r²SCAN+rVV10 by our DFT code, on a shifted 2×2×2 mesh, with the ions' part from the harmonic modes at Γ. One soft mode can dominate that part in a cell.", "known_error": "These weren't themselves checked against measurements. In 356 oxide cells both constants were a median 2% above those of a method in VASP, whose static constant erred by about 25% against measured oxides. That one was 1.6 to 1.8 times too high for five of nine films with much La or Zr, and only 0.4 to 0.6 of the four highest measured constants, those of Nb₂O₅, SrTa₂O₆, LaLuO₃ and a bismuth borate.", "electronic_dielectric_constant": 2.58, "static_dielectric_constant": 6.97, "mean_born_charges_e": {"Ba": 2.6, "O": -1.76, "Si": 3.16}}, "run_times": ["r²SCAN+rVV10 relaxation, perturbation theory with a field and Allen–Feldman sums in our DFT code (100 atoms): 523 s on 16 vCPUs (AMD EPYC)."]}